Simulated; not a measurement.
{"formula": "Ti2Nb2C3", "space_group": "C2/m", "property": "electron–phonon coupling and superconductivity", "method": {"name": "Harmonic phonons and their coupling to the electrons by linear response in r²SCAN, without spin–orbit coupling, and then the isotropic Eliashberg equations, with an assumed μ* of 0.13, the conventional value (arXiv:cond-mat/9604124), which we take at the phonons' root mean square energy", "program": "dft", "known_error": "In our tests on 39 superconductors it gave 0.3 to 5.5 times the measured transition temperature, and typically 1.3 times, on 20 its λ was typically 1.5 times the value inferred from experiment, and a few metals that hardly superconduct, or don't, got transitions of up to 12 K."}, "notes": ["The mesh of phonons stands for a supercell 12 Å wide. The electrons' smearing of 0.4 eV, with which the phonons were calculated, can hide a weak charge-density wave. For the sums over the Fermi surface, the phonons and their coupling were interpolated onto a much denser mesh.", "The anisotropic transition temperature is from equations that let the gap vary over the Fermi surface, and follow the density of states away from the Fermi level.", "With an eighth of the points on the mesh for the Fermi surface, λ comes out within 1%. The full mesh's density of states is within 3% of the converged one. The phonons' own mesh wasn't refined. At q = (0, 0, 0.5), q = (0.5, 0.5, 0) and q = (1, 0, −0.5) in the reciprocal axes of the cell that is given, where a distortion would double the primitive cell, the phonons are merely interpolated, so an instability there could be missed.", "A transition temperature of zero means that none was found down to 0.1 K."], "values": {"electron_phonon_coupling_lambda": 0.32, "lambda_by_the_element_that_moves": {"Ti": 0.07, "Nb": 0.15, "C": 0.1}, "three_lowest_branches_share_of_lambda_percent": 33, "most_strongly_coupled_share_of_the_zone_that_gives_half_of_lambda_percent": 40, "superconducting_temperature_K": 0.0, "superconducting_temperature_at_other_mu_star_K": {"0.10": 0.28, "0.16": 0}, "superconducting_temperature_anisotropic_K": 0.12, "sommerfeld_coefficient_with_phonon_enhancement_mJ_per_K2_per_mol_of_formula_units": 6.9, "states_of_both_spins_at_fermi_level_per_eV_per_atom": 0.32, "plasma_energy_eV": 3.2, "root_mean_square_fermi_speed_1e6_m_per_s": 0.39, "coupling_weighted_logarithmic_mean_phonon_energy_meV": 33, "coupling_weighted_root_mean_square_phonon_energy_meV": 46, "lambda_times_mean_square_phonon_energy_meV2": 670, "phonon_energy_below_which_half_of_lambda_lies_meV": 28, "highest_phonon_energy_meV": 86}, "structure": {"cell": {"a": 10.194, "b": 3.116, "c": 5.384, "beta": 99.59}, "sites": [["Ti", "4i", 0.3736, 0, 0.1106], ["Nb", "4i", 0.1313, 0, 0.3661], ["C", "2a", 0, 0, 0], ["C", "4i", 0.2501, 0, 0.7535]], "relaxed_in": "r²SCAN", "starting_structure": "a calculated one from the Alexandria database"}, "ground_state": {"method": "r²SCAN", "program": "dft", "energy_above_hull_meV_per_atom": 11, "magnetic_order": "none"}, "run_times": {"this_property": ["r²SCAN single point, 2 runs (7 atoms): 7 s (120 k-points) and 17 s (1,024 k-points) on 4 vCPUs (AMD EPYC).", "r²SCAN relaxation (7 atoms, 432 k-points, 2 steps): 6 s on 16 vCPUs (AMD EPYC).", "r²SCAN DFPT electron–phonon coupling with its ground state, Boltzmann resistivity and Eliashberg equations (7 atoms, 432 k-points, 16-point q-mesh, 8,192-point fine k- and q-mesh): 43 min on 60 vCPUs (Intel Xeon).", "Together these used 43 vCPU-hours."]}}